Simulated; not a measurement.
{"formula": "RbTl2CdCl5", "space_group": "Immm", "property": "orbital make-up of the electronic states", "method": {"name": "r²SCAN+rVV10, with Löwdin's projections of the states", "program": "our DFT code", "known_error": "In our tests on 61 crystals, our DFT code and VASP agreed within 0.05 eV on a centre and 1 point on a share nine times in ten, but another choice of orbitals often changes a share by 10 to 60% of itself, and typically moves a centre by 0.1 eV, or by 0.3 for an early metal's d and 0.7 for a metal's p."}, "notes": ["Our DFT code projects the states on free atoms' orbitals, made orthogonal by Löwdin's method, and our own script averages over energy, so counts and shares are approximate.", "A shell's centre is the mean energy of the middle 80% of its filled states, over all its element's atoms, and its marks are the means around their 10% and 90% points. Its count includes its share of the bonds, so a formally empty shell has one too.", "In our tests against measurement (in arXiv:1505.05245 and arXiv:2007.11150), r²SCAN put the d states of Zn and Cd 1.6 to 3.2 eV too high.", "Energies are from the valence-band top, and states are counted down to −17 eV. A shell may have gaps between its marks, so its centre is a mean and needn't be a level. Weight in a distant band can pull a mark far out, and the centre too.", "The shares of the highest filled and the lowest empty state are means over any states that are degenerate with them. Those within 0.3 eV can differ, since a flatter band nearby can outweigh that state.", "These states are calculated without spin–orbit coupling, which would split Rb 4p and Tl 6p.", "The remaining notes are on the crystal's structure and ground state.", "Without spin–orbit coupling, the gap in r²SCAN+rVV10 of a halide of Tl or Pb is typically about 10% too narrow.", "With spin–orbit coupling a gap in r²SCAN+rVV10 is usually too narrow, so it needn't be nearer the real one than the gap without."], "caution": "Some of these results are doubtful; see the notes after them.", "structure": {"cell": {"a": 5.047, "b": 7.292, "c": 15.129}, "sites": [["Rb", "2a", 0, 0, 0], ["Tl", "4j", 0.5, 0, 0.2928], ["Cd", "2c", 0.5, 0.5, 0], ["Cl", "2d", 0.5, 0, 0.5], ["Cl", "8l", 0, 0.2506, 0.3752]], "relaxed_in": "r²SCAN+rVV10", "starting_structure": "a calculated one from the Alexandria database"}, "values": {"filled_shells": {"Rb 4p": {"electrons_per_atom": 6.0, "centre_eV": -9.59, "lower_mark_eV": -9.6, "upper_mark_eV": -9.5}, "Tl 6s": {"electrons_per_atom": 2.0, "centre_eV": -3.15, "lower_mark_eV": -4.6, "upper_mark_eV": -0.4}, "Tl 6p": {"electrons_per_atom": 0.7, "centre_eV": null, "lower_mark_eV": null, "upper_mark_eV": -1.4}, "Cd 4d": {"electrons_per_atom": 10.0, "centre_eV": -7.12, "lower_mark_eV": -7.4, "upper_mark_eV": -6.4}, "Cl 3p": {"electrons_per_atom": 5.6, "centre_eV": -1.79, "lower_mark_eV": -3.8, "upper_mark_eV": -0.8}}, "shares_within_0.3_eV_of_the_valence_band_top_percent": {"Cl 3p": 69, "Tl 6s": 28, "Cd 4d": 2, "the rest": 1}, "shares_within_0.3_eV_of_the_conduction_band_bottom_percent": {"Tl 6p": 36, "Cl 3p": 10, "Tl 6s": 1, "the rest": 53}, "shares_of_the_highest_filled_state_percent": {"Cl 3p": 71, "Tl 6s": 26, "Cd 4d": 1, "the rest": 1}, "shares_of_the_lowest_empty_state_percent": {"Tl 6p": 40, "Cl 3p": 8, "the rest": 52}}, "ground_state": {"method": "r²SCAN+rVV10", "program": "our DFT code", "energy_above_hull_meV_per_atom": 47, "magnetic_order": "none"}, "notes_on_the_results": {"notes": ["Part of Tl 6p lies far down, among the s bands, which pull its lower mark down to −14.2 eV, and can pull its centre too, which comes out at −4.74 eV, so neither is given as a value.", "The highest energy at which Rb 4p holds most of the states is −9.54 eV, and the next band begins 1.70 eV above that.", "The rest of the states lies in shells that aren't named, such as most elements' outer s, or in no orbital, as between the atoms. At the conduction-band bottom it is so large that the named shells are a poor description. Most metals' empty p shells aren't projected on, so their neighbours' counts and shares take in part of that weight."]}, "run_times": {"this_property": ["Our DFT code, r²SCAN+rVV10 single point with density of states (9 atoms, 6×6×6 k-mesh, 12×12×12 k-mesh for the density of states): 36 s on 16 vCPUs (Intel Xeon)."]}}